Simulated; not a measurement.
{"formula": "KAg2YF6", "space_group": "R3", "property": "band gap", "method": {"name": "HSE06, without phonons or spin–orbit coupling, but for the values that name the coupling", "program": "dft"}, "notes": ["The change that spin–orbit coupling makes to the gap is from HSE06 made self-consistent with it.", "Coordinates of k are in the reciprocal axes of the conventional cell."], "values": {"band_gap_eV": 4.25, "gap_type": "indirect, but nearly direct", "valence_top_at": "zone-boundary point k = (0, 0.5, 1)", "conduction_bottom_at": "Γ", "least_direct_gap_eV": 4.28, "least_direct_gap_at": "Γ", "band_gap_with_spin_orbit_eV": 4.14, "valence_top_with_spin_orbit_at": "near k = (0.14, 0.03, 0.03)", "least_direct_gap_with_spin_orbit_eV": 4.16}, "structure": {"cell": {"a": 6.183, "c": 15.695}, "sites": [["K", "3a", 0, 0, 0], ["Ag", "3a", 0, 0, 0.2206], ["Ag", "3a", 0, 0, 0.7261], ["Y", "3a", 0, 0, 0.5079], ["F", "9b", 0.0363, 0.3443, 0.1096], ["F", "9b", 0.0705, 0.6792, 0.2651]], "relaxed_in": "r²SCAN", "starting_structure": "a calculated one from the Alexandria database"}, "ground_state": {"method": "r²SCAN", "program": "dft", "energy_above_hull_meV_per_atom": 89, "band_gap_eV": 2.74, "magnetic_order": "none"}, "notes_on_the_results": {"on_the_method": {"known_error": "In our tests on ten ionic halides to which it gave 4 to 6 eV, HSE06 was 1.1 to 2.6 eV narrower than the measured band gap."}}, "run_times": {"this_property": ["HSE06 single point (10 atoms, 4×4×4 k-mesh): 23 s on 16 vCPUs (Intel Xeon).", "r²SCAN+SOC single point with band energies (10 atoms, 50 k-points, with a search for the band edges over many further k-points): 18 s on 16 vCPUs (Intel Xeon).", "HSE06+SOC single point with band energies (10 atoms, 4×4×4 k-mesh, bands at 1 k-point): 1.7 min on 16 vCPUs (AMD EPYC).", "Together these used 38 vCPU-minutes."]}}